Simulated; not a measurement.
{"formula": "LaAg2Ga2", "space_group": "P4/nmm", "property": "orbital make-up of the electronic states", "method": {"name": "r²SCAN, with Löwdin's projections of the states", "program": "our DFT code", "known_error": "In our tests on 61 crystals, our DFT code and VASP agreed within 0.05 eV on a centre and 1 point on a share nine times in ten, but another choice of orbitals often changes a share by 10 to 60% of itself, and typically moves a centre by 0.1 eV, or by 0.3 for an early metal's d and 0.7 for a metal's p."}, "notes": ["Our DFT code projects the states on free atoms' orbitals, made orthogonal by Löwdin's method, and our own script averages over energy, so counts and shares are approximate.", "A shell's centre is the mean energy of the middle 80% of its filled states, over all its element's atoms, and its marks are the means around their 10% and 90% points. Its count includes its share of the bonds, so a formally empty shell has one too.", "Energies are from the Fermi level, and states are counted down to −12 eV, or −17 for La 5d, Ga 4s and Ga 4p. A shell may have gaps between its marks, so its centre is a mean and needn't be a level. Weight in a distant band can pull a mark far out, and the centre too.", "Densities of states are of both spins, and are converged to about 5%, except beside narrow peaks and in dips. Those at the Fermi level are averaged over about 0.1 eV, so beside a steep edge they take in its tail.", "The rest of the states lies in shells that aren't named, such as most elements' outer s, or in no orbital, as between the atoms. Most metals' empty p shells aren't projected on, so their neighbours' counts and shares take in part of that weight.", "The d shell of La is wide enough to take in part of the neighbours' states, so its weight in the filled states and at the Fermi level can be too high.", "The f shell of La is empty in the free atom, so its count is mixed in from other states, and its weight in the filled states and at the Fermi level depends much on the projection."], "caution": "The crystal's structure or ground state is in some doubt; see the notes after the results.", "structure": {"origin_choice": 2, "cell": {"a": 4.434, "c": 10.764}, "sites": [["La", "2c", 0.25, 0.25, 0.2519], ["Ag", "2a", 0.75, 0.25, 0], ["Ag", "2c", 0.25, 0.25, 0.6305], ["Ga", "2b", 0.75, 0.25, 0.5], ["Ga", "2c", 0.25, 0.25, 0.8671]], "relaxed_in": "r²SCAN", "starting_structure": "a calculated one from the Open Quantum Materials Database"}, "values": {"filled_shells": {"La 5d": {"electrons_per_atom": 2.1, "centre_eV": -2.06, "lower_mark_eV": -6.5, "upper_mark_eV": -0.2}, "La 4f": {"electrons_per_atom": 0.1, "centre_eV": -1.56, "lower_mark_eV": -5.5, "upper_mark_eV": -0.1}, "Ag 4d": {"electrons_per_atom": 9.7, "centre_eV": -5.25, "lower_mark_eV": -6.1, "upper_mark_eV": -4.3}, "Ga 4s": {"electrons_per_atom": 1.3, "centre_eV": -6.29, "lower_mark_eV": -8.3, "upper_mark_eV": -1.9}, "Ga 4p": {"electrons_per_atom": 2.4, "centre_eV": -2.37, "lower_mark_eV": -6.1, "upper_mark_eV": -0.3}}, "states_at_the_fermi_level_per_eV_per_atom": 0.61, "mean_states_per_eV_per_atom_in_ranges_from_the_fermi_level": {"−1.5 to 0 eV": 0.55, "−0.3 to 0 eV": 0.61, "0 to 0.3 eV": 0.49, "0 to 1.5 eV": 0.39}, "shares_at_the_fermi_level_percent": {"Ga 4p": 43, "La 5d": 37, "Ag 4d": 7, "La 4f": 3, "Ga 4s": 3, "the rest": 7}, "states_at_the_fermi_level_per_eV_per_atom_of_its_element": {"La 5d": 1.13, "La 4f": 0.1, "Ag 4d": 0.099, "Ga 4s": 0.045, "Ga 4p": 0.66}}, "ground_state": {"method": "r²SCAN", "program": "our DFT code", "energy_above_hull_meV_per_atom": 72, "magnetic_order": "none"}, "notes_on_the_results": {"notes": ["Within 1.5 eV of the Fermi level the density of states, per eV and atom and averaged over about 0.1 eV, is highest (0.67) at −0.40 eV. It stays above half of that from −2.12 to +1.18 eV, which reaches beyond those 1.5 eV. Within 1.5 eV of the Fermi level it is lowest (0.22) at the upper end of that range.", "The remaining notes are on the crystal's structure and ground state.", "Another structure of this formula, one from Alexandria in space group I4/mmm, lies 38 meV per atom below the crystal."]}, "run_times": {"this_property": ["Our DFT code, r²SCAN single point with density of states (10 atoms, 256 k-points, 1,350-point k-mesh for the density of states): 16 s on 16 vCPUs (AMD EPYC)."]}}